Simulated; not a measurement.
{"title": "Br* + H* → HBr(g), at the two atoms of one dimer (Ge–Br and Ge–H) on Ge(001)-2×1", "sort": "recombinative desorption", "process": "epitaxy on Ge from the vapour, or its doping, pretreatment or contamination", "equation": "Br* + H* → HBr(g)", "surface": "Ge(001)-2×1: rows of dimers, eight to a cell. It is clean but for the reacting site. The site is the two atoms of one dimer (Ge and Ge), of which the first bears Br and the second H. In the equation, * marks a group on the surface.", "series": [{"series": "recombinative desorption, as the reaction changes (crystal: Ge; face: (001)-2×1; cover of the other sites: none; site: the two atoms of one dimer)", "what_changes": "the reaction", "here": "Br* + H* → HBr(g), at the two atoms of one dimer (Ge–Br and Ge–H)"}, {"series": "recombinative desorption, as the crystal changes (reaction: Br* + H* → HBr(g); face: (001)-2×1; cover of the other sites: none; site: the two atoms of one dimer)", "what_changes": "the crystal", "here": "Ge, at the two atoms of one dimer (Ge–Br and Ge–H)"}, {"series": "recombinative desorption, as the face changes (reaction: Br* + H* → HBr(g); crystal: Ge; cover of the other sites: none)", "what_changes": "the face", "here": "(001)-2×1, at the two atoms of one dimer (Ge–Br and Ge–H)"}, {"series": "recombinative desorption, as the cover of the other sites changes (reaction: Br* + H* → HBr(g); crystal: Ge; face: (001)-2×1; at the two atoms of one dimer (Ge–Br and Ge–H))", "what_changes": "the cover of the other sites", "here": "none"}, {"series": "recombinative desorption, as the site changes (reaction: Br* + H* → HBr(g); crystal: Ge; face: (001)-2×1; cover of the other sites: none)", "what_changes": "the site", "here": "at the two atoms of one dimer (Ge–Br and Ge–H)"}, {"series": "recombinative desorption, as the site's atoms change (reaction: Br* + H* → HBr(g); crystal: Ge; face: (001)-2×1; cover of the other sites: none; site: the two atoms of one dimer)", "what_changes": "the site's atoms", "here": "at the two atoms of one dimer (Ge–Br and Ge–H)"}], "method": {"slab": "The slab has 7 atomic layers, and was built at the bulk's r²SCAN+rVV10 lattice constants. Its lowest two layers are held, as is the underside's ending of H. The top's reconstruction and cover were chosen, and weren't tested against others. For this record DFT relaxed all but the 64 held atoms of the slab's 146 (Ge₁₁₂H₃₃Br), in a periodic cell of 16.00 by 16.00 Å at 90° (2.56 nm²) that is 25 Å high.", "dft": "Plane-wave PAW DFT in our DFT code, with a cutoff of 510 eV (around which the plane waves fade out), the single k-point (0.25, 0.25), Gaussian smearing of 0.02 eV and a dipole correction. Each gas is one molecule in a box, at the same cutoff. Structures were converged on r²SCAN+rVV10's own forces, to 0.03 eV/Å unless a doubt says otherwise, by our optimiser, in which a learned potential only chooses the next point. Each energy is then a single point with a search for lower electronic states, magnetic ones included. The values in HSE06-D3(BJ), rev-vdW-DF2 and RPBE are such single points on r²SCAN+rVV10's structures, and not those methods' own minima or saddles. RPBE has no dispersion term, so can put a state that dispersion binds, as it does a large adsorbed molecule, far too high.", "search": "Paths were searched with the potential PET-MAD (PET-MAD-S 1.6, learned from r²SCAN without spin), with D3(BJ) added. From 3 choices of reacting atoms it relaxed 189 poses with the bonds half made, tried to climb from 3 of them to saddles, and drove the bonds from 20 other starts, and found 17 paths, repeats included. 2 of the lowest paths were then tried in DFT. The record gives one that runs downhill from the gas if there is one, and otherwise the lowest, preferring those without side reactions. A lower path, or another reaction altogether, may exist.", "zero_point_terms": "They are harmonic, from the vibrations of 8 atoms at and around the reacting bonds, with all the others held. Each is for r²SCAN+rVV10's own states, and needn't suit a method whose value is between others."}, "known_errors": ["This sort of step missed our check against measurements. Against 6 measured barriers to the desorption of H₂ from Si, Ge and diamond, and of HCl and HBr from Ge, with zero-point terms added and the lowest of our mechanisms for each, r²SCAN+rVV10 was off by 0.33 eV on average (15% of their mean size), and too high in 4. On the same structures the error was 0.34 eV (15%) in HSE06-D3(BJ), 0.43 eV (19%) in rev-vdW-DF2, 0.49 eV (21%) in RPBE. Of 8 differences over 0.3 eV between those cases, r²SCAN+rVV10 had the right sign in 8, and was off by 0.63 eV (39%) on average. Most of the references rest on desorption peaks with an assumed prefactor, and are uncertain by about 15%. The largest misses, on diamond, are each for one mechanism. ", "In 94 random steps of this kind, a second search with two to four times the tries found a path more than 0.1 eV lower, or one with no barrier, in 6, where barriers averaged 1.0 eV. Six slower ones hadn't ended, and neither search can find a mechanism that wasn't among its routes.", "On our structures, mostly of non-metals, VASP's single points repeated 133 of r²SCAN+rVV10's barriers to 0.008 eV on average (1% of their mean size), and 159 reaction energies to 0.012 eV (1%). A finer k-mesh moved such values by under 0.01 eV on average (under 1%), and by 0.17 eV at most.", "Energies are electronic ones, extrapolated to no smearing, with no zero-point, thermal or entropy terms and no spin–orbit coupling. They hold for this slab and coverage, and the slab's size wasn't varied for this case."], "reacting_bonds": {"site_and_mechanism": "the two groups join and leave", "bonds_to_form": ["Br146–H145"], "bonds_to_break": ["Ge12–H145"], "pairs_that_the_search_drew_together": ["Ge11–H145"], "bonds_free_to_break_or_stay": ["Ge11–Br146"]}, "outcome": "No saddle was found. The atoms were dragged into the product's bonding, and fell out of it when they were let go. So as far as it was followed, the step needs only the rise to the products apart. The rest of the way to the gas wasn't calculated.", "values": [{"quantity": "rise with no saddle", "definition": "The energy of the products apart less that of the surface before the step. r²SCAN+rVV10 found no saddle on the way. The other methods didn't test for one.", "eV": {"r²SCAN+rVV10": 2.11, "HSE06-D3(BJ)": 2.1, "rev-vdW-DF2": 1.74, "RPBE": 1.44}, "agreement": "The slab's 3 methods with dispersion span 0.37 eV, or 18% of r²SCAN+rVV10's value.", "zero_point_term_to_add_eV": {"r²SCAN+rVV10": -0.07}}, {"quantity": "reaction energy", "definition": "The energy of the products apart less that of the surface before the step. It's negative where the step releases energy. The surface after is the lowest of 3 relaxed forms.", "eV": {"r²SCAN+rVV10": 2.11, "HSE06-D3(BJ)": 2.1, "rev-vdW-DF2": 1.74, "RPBE": 1.44}, "agreement": "The slab's 3 methods with dispersion agree on the sign, and span 0.37 eV, or 18% of r²SCAN+rVV10's value. RPBE, without dispersion, has the same sign as r²SCAN+rVV10.", "zero_point_term_to_add_eV": {"r²SCAN+rVV10": -0.07}}], "states": {"about": "All of these are r²SCAN+rVV10's, unless a key names another method. An atom's number is its place in the cell, and a bonded neighbour is any atom within about 1.3 times the sum of the covalent radii, which at a saddle can be a mere contact. Energies count from the surface before the step, with any arriving gas far away. Stiff vibrations are the harmonic ones above 1300 cm⁻¹, of the atoms around the reacting bonds alone. Bader's charges are left out where their basins were doubtful, and on a slab with covalent bonds between like atoms, where their signs can mislead. Löwdin's are on another scale, and are too positive by the electrons that their orbitals miss, as their mean shows. A slab's gap and edges are those of the whole thin slab at its k-points, surface states and underside included, so they aren't the material's own. Those points omit Γ, so they can overstate even the slab's gap, and serve only to compare states. Where a molecule has no bound empty level, its LUMO is a state of its box. The dipole is the whole cell's, and is positive where its positive end is on top.", "in_order": [{"state": "the surface before the step", "is": "a minimum", "energy_eV": 0.0, "lengths_Å": {"Br146–H145": 3.85, "Ge12–H145": 1.54, "Ge11–H145": 3.27, "Ge11–Br146": 2.35}, "stiff_vibrations_per_cm": [2057], "bonded_neighbours_Å": {"Ge11": "Br146 2.35, Ge27 2.46, Ge23 2.46, Ge12 2.50", "Ge12": "H145 1.54, Ge24 2.46, Ge28 2.46, Ge11 2.50", "H145": "Ge12 1.54", "Br146": "Ge11 2.35"}, "loewdin_charges_e": {"Ge11": 0.26, "Ge12": 0.09, "H145": -0.01, "Br146": -0.22, "mean of all atoms": 0.03}, "gap_eV": {"r²SCAN+rVV10": 0.75, "HSE06-D3(BJ)": 1.11}, "band_edges_from_the_vacuum_eV": {"r²SCAN+rVV10": {"highest_filled": -5.27, "lowest_empty": -4.52}, "HSE06-D3(BJ)": {"highest_filled": -5.38, "lowest_empty": -4.27}}, "dipole_e_Å": -0.29}, {"state": "the path's start", "is": "a minimum", "energy_eV": 0.0, "lengths_Å": {"Br146–H145": 3.9, "Ge12–H145": 1.54, "Ge11–H145": 3.28, "Ge11–Br146": 2.35}}, {"state": "the path's end", "is": "no minimum, but the point to which the atoms were dragged", "energy_eV": 2.15, "lengths_Å": {"Br146–H145": 1.42, "Ge12–H145": 3.31, "Ge11–H145": 3.85, "Ge11–Br146": 4.26}}, {"state": "the surface after the step", "is": "a minimum", "bonded_neighbours_Å": {"Ge11": "Ge27 2.44, Ge23 2.44, Ge12 2.53", "Ge12": "Ge28 2.53, Ge24 2.53, Ge11 2.53"}, "loewdin_charges_e": {"Ge11": 0.2, "Ge12": -0.09, "mean of all atoms": 0.03}, "gap_eV": {"r²SCAN+rVV10": 0.72, "HSE06-D3(BJ)": 1.07}, "band_edges_from_the_vacuum_eV": {"r²SCAN+rVV10": {"highest_filled": -5.14, "lowest_empty": -4.41}, "HSE06-D3(BJ)": {"highest_filled": -5.23, "lowest_empty": -4.15}}, "dipole_e_Å": -0.1}, {"state": "the leaving gas", "is": "a molecule of HBr", "lengths_Å": {"Br146–H145": 1.42}, "stiff_vibrations_per_cm": [2637], "bonded_neighbours_Å": {"H145": "Br146 1.42", "Br146": "H145 1.42"}, "loewdin_charges_e": {"H145": 0.22, "Br146": -0.14, "mean of all atoms": 0.04}, "homo_lumo_gap_eV": {"r²SCAN+rVV10": 6.8, "HSE06-D3(BJ)": 7.32}}]}, "structures": {"about": "Positions in Å of the reacting groups and the atoms that hold them, with the vacuum along +z. The slab is periodic in its plane, so two bonded atoms may be printed a cell apart. The minima and saddles are r²SCAN+rVV10's.", "the path's start": "Ge11 8.85 8.00 15.26; Ge12 11.35 8.00 15.30; Ge23 8.10 6.00 14.04; Ge24 11.89 5.90 14.13; Ge27 8.09 10.00 14.05; Ge28 11.89 10.09 14.13; H145 11.75 8.00 16.79; Br146 7.89 8.00 17.40", "the surface after the step": "Ge11 8.99 8.00 14.91; Ge12 11.38 8.00 15.74; Ge23 8.09 5.87 14.13; Ge24 11.91 6.13 14.13; Ge27 8.09 10.13 14.13; Ge28 11.91 9.87 14.13"}, "run_times": ["relaxations with the learned potential PET-MAD and D3(BJ) (146 atoms): 37 s on 8 vCPUs (AMD EPYC).", "r²SCAN+rVV10 relaxation in our DFT code, with the learned potential PET-MAD choosing the steps, 5 runs (144 to 146 atoms): 93 to 110 s each on 16 vCPUs (AMD EPYC).", "r²SCAN+rVV10 single point in our DFT code, with a search for lower electronic states, 8 runs (144 to 146 atoms): 174 to 668 s each on 16 vCPUs (AMD EPYC, Intel Xeon).", "search for the step's paths with the learned potential PET-MAD and D3(BJ) (146 atoms): 4,194 s on 16 vCPUs (AMD EPYC).", "r²SCAN+rVV10 search for saddles and their ends in our DFT code, with the learned potential PET-MAD choosing the steps (146 atoms): 24,508 s on 16 vCPUs (AMD EPYC).", "r²SCAN+rVV10 relaxation of a molecule in our DFT code, with the learned potential PET-MAD choosing the steps (2 atoms): 16 s on 8 vCPUs (AMD EPYC).", "r²SCAN+rVV10 single point of a molecule in our DFT code, with a search for lower electronic states (2 atoms): 14 s on 8 vCPUs (AMD EPYC).", "rev-vdW-DF2 single point of a molecule in our DFT code, with a search for lower electronic states (2 atoms): 17 s on 8 vCPUs (AMD EPYC).", "RPBE single point of a molecule in our DFT code, with a search for lower electronic states (2 atoms): 7 s on 8 vCPUs (AMD EPYC).", "HSE06-D3(BJ) single point of a molecule in our DFT code, with a search for lower electronic states (2 atoms): 12 s on 8 vCPUs (AMD EPYC).", "rev-vdW-DF2 single point in our DFT code, with a search for lower electronic states, 2 runs (144 to 146 atoms): 129 to 217 s each on 16 vCPUs (AMD EPYC).", "RPBE single point in our DFT code, with a search for lower electronic states, 2 runs (144 to 146 atoms): 130 to 213 s each on 16 vCPUs (AMD EPYC, Intel Xeon).", "HSE06-D3(BJ) single point in our DFT code, with a search for lower electronic states, 2 runs (144 to 146 atoms): 38 to 39 s each on one H200.", "r²SCAN+rVV10 force constants by finite differences in our DFT code, 2 runs (144 to 146 atoms): 1,012 to 1,515 s each on 16 vCPUs (AMD EPYC).", "r²SCAN+rVV10 force constants by finite differences in our DFT code (2 atoms): 29 s on 8 vCPUs (AMD EPYC)."]}